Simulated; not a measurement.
{"formula": "Eu3Rh8B6", "space_group": "Fmmm", "property": "magnetic ground state among collinear orders", "method": {"name": "r²SCAN", "program": "dft", "known_error": "On compounds whose moments are Eu's in our tests, it told rightly whether a magnet has a net moment or is an antiferromagnet in 40 of 65, gave a net moment to 25 of the 51 antiferromagnets, and gave moments to all 6 that have no magnetic order. Its competing phases and elements may have used one too. Put on one zero, their energies agreed within 0.13 meV per atom in nine of ten, but about one magnetic run in fifty ended in another state."}, "notes": ["The moments are spins alone, and a site's is that within a sphere whose radius is about 0.4 of its atom's shortest bond.", "A label such as Eu1 counts that element's sites, in the structure's order.", "The polarisation is averaged over about 0.1 eV.", "Eu's filled 4f levels lie too high, and can add states of one spin at the Fermi level, so the polarisation may be far too large.", "r²SCAN puts Eu's filled 4f levels too high, which narrows the gap of a compound of divalent Eu or closes it, and its volume can be 5% too small. It also binds trivalent Eu too weakly, by about 0.6 eV for each Eu atom beyond its usual error, in our test against measurement.", "r²SCAN can choose the wrong magnetic order in a metal."], "caution": "Some of these results are doubtful; see the notes after them.", "values": {"magnetic_order": "ferromagnetic", "kind_of_order_is_decided_in_this_method": true, "net_moment_μB_per_formula_unit": 20.29, "magnetisation_T": 1.01, "site_moments_μB": {"Eu1": 6.71, "Eu2": 6.71, "Rh2": -0.04, "Rh3": -0.06}, "spin_polarisation_at_fermi_level_percent": 55, "list_of_orders": [{"order": "parallel spins", "energy_meV_per_magnetic_atom": 0}, {"order": "spins opposed in none of the Eu1–Eu2 pairs at 3.10 Å, all of the Eu2–Eu2 pairs at 3.62 Å and all at 5.46 Å", "energy_meV_per_magnetic_atom": 5.6}, {"order": "spins opposed in none of the Eu1–Eu2 pairs at 3.10 Å, half of the Eu2–Eu2 pairs at 3.62 Å and half at 5.46 Å", "energy_meV_per_magnetic_atom": 9.4}, {"order": "spins opposed in all of the Eu1–Eu2 pairs at 3.10 Å, none of the Eu2–Eu2 pairs at 3.62 Å and none at 5.46 Å", "energy_meV_per_magnetic_atom": 26}]}, "structure": {"cell": {"a": 5.534, "b": 9.857, "c": 17.089}, "sites": [["Eu", "4a", 0, 0, 0], ["Eu", "8i", 0, 0, 0.1815], ["Rh", "8f", 0.25, 0.25, 0.25], ["Rh", "8i", 0, 0, 0.4131], ["Rh", "16j", 0.25, 0.25, 0.0848], ["B", "8h", 0, 0.334, 0], ["B", "16m", 0, 0.1617, 0.3293]], "relaxed_in": "r²SCAN", "starting_structure": "a measured one from the Crystallography Open Database"}, "ground_state": {"method": "r²SCAN", "program": "dft", "energy_above_hull_meV_per_atom": 0}, "notes_on_the_results": {"notes": ["By their coarse meshes of k-points, the list's energies can be several meV off.", "This is the lowest state found from 12 collinear starts. The list's distances and energies, per Eu, are from rougher runs with fewer k-points, on the structure relaxed from parallel spins. With the full k-points, and relaxed only where that promised a gain, the best other state lies 6.8 meV per Eu higher. The list leaves out further states, from +10.2 up."]}}